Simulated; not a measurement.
{"formula": "La4Bi3As", "space_group": "Cmmm", "property": "orbital make-up of the electronic states", "method": {"name": "r²SCAN+rVV10, with Löwdin's projections of the states", "program": "our DFT code", "known_error": "In our tests on 61 crystals, our DFT code and VASP agreed within 0.05 eV on a centre and 1 point on a share nine times in ten, but another choice of orbitals often changes a share by 10 to 60% of itself, and typically moves a centre by 0.1 eV, or by 0.3 for an early metal's d and 0.7 for a metal's p."}, "notes": ["Our DFT code projects the states on free atoms' orbitals, made orthogonal by Löwdin's method, and our own script averages over energy, so counts and shares are approximate.", "A shell's centre is the mean energy of the middle 80% of its filled states, over all its element's atoms, and its marks are the means around their 10% and 90% points. Its count includes its share of the bonds, so a formally empty shell has one too.", "Energies are from the Fermi level, and states are counted down to −12 eV, or −17 for La 5d, Bi 6s, Bi 6p, As 4s and As 4p. A shell may have gaps between its marks, so its centre is a mean and needn't be a level. Weight in a distant band can pull a mark far out, and the centre too.", "Densities of states are of both spins, and are converged to about 5%, except beside narrow peaks and in dips. Those at the Fermi level are averaged over about 0.1 eV, so beside a steep edge they take in its tail.", "The rest of the states lies in shells that aren't named, such as most elements' outer s, or in no orbital, as between the atoms. Most metals' empty p shells aren't projected on, so their neighbours' counts and shares take in part of that weight.", "The d shell of La is wide enough to take in part of the neighbours' states, so its weight in the filled states and at the Fermi level can be too high.", "The f shell of La is empty in the free atom, so its count is mixed in from other states, and its weight in the filled states and at the Fermi level depends much on the projection.", "These states are calculated without spin–orbit coupling, which would split Bi 6p."], "structure": {"cell": {"a": 9.23, "b": 13.032, "c": 4.598}, "sites": [["La", "4g", 0.2373, 0, 0], ["La", "4j", 0, 0.2432, 0.5], ["Bi", "2c", 0.5, 0, 0.5], ["Bi", "4e", 0.25, 0.25, 0], ["As", "2d", 0, 0, 0.5]], "relaxed_in": "r²SCAN+rVV10", "starting_structure": "a calculated one from the Alexandria database"}, "values": {"filled_shells": {"La 5d": {"electrons_per_atom": 1.9, "centre_eV": null, "lower_mark_eV": null, "upper_mark_eV": -0.9}, "La 4f": {"electrons_per_atom": 0.2, "centre_eV": -1.18, "lower_mark_eV": -3.7, "upper_mark_eV": -0.4}, "Bi 6s": {"electrons_per_atom": 1.6, "centre_eV": -10.16, "lower_mark_eV": -10.5, "upper_mark_eV": -9.8}, "Bi 6p": {"electrons_per_atom": 3.7, "centre_eV": -1.62, "lower_mark_eV": -2.7, "upper_mark_eV": -0.8}, "As 4s": {"electrons_per_atom": 1.6, "centre_eV": -9.88, "lower_mark_eV": -10.1, "upper_mark_eV": -9.7}, "As 4p": {"electrons_per_atom": 3.9, "centre_eV": -1.93, "lower_mark_eV": -2.8, "upper_mark_eV": -1.1}}, "states_at_the_fermi_level_per_eV_per_atom": 0.079, "mean_states_per_eV_per_atom_in_ranges_from_the_fermi_level": {"−1.5 to 0 eV": 0.72, "−0.3 to 0 eV": 0.085, "0 to 0.3 eV": 0.08, "0 to 1.5 eV": 0.36}, "shares_at_the_fermi_level_percent": {"La 5d": 45, "Bi 6p": 34, "La 4f": 12, "As 4p": 7, "the rest": 2}, "states_at_the_fermi_level_per_eV_per_atom_of_its_element": {"La 5d": 0.071, "La 4f": 0.019, "Bi 6s": 0.0, "Bi 6p": 0.071, "As 4s": 0.0, "As 4p": 0.041}}, "ground_state": {"method": "r²SCAN+rVV10", "program": "our DFT code", "energy_above_hull_meV_per_atom": 29, "magnetic_order": "none"}, "notes_on_the_results": {"notes": ["Part of La 5d lies far down, among the s bands, which pull its lower mark down to −7.3 eV, and can pull its centre too, which comes out at −1.97 eV, so neither is given as a value.", "Within 1.5 eV of the Fermi level the density of states, per eV and atom and averaged over about 0.1 eV, is highest (1.68) at the lower end of that range. Within 1.5 eV of the Fermi level it is lowest (0.055) at +0.05 eV.", "The remaining notes are on the crystal's structure and ground state.", "Spin–orbit coupling takes the ground state's density of states at the Fermi level from 0.08 to 0.13 per eV per atom."]}, "run_times": {"this_property": ["Our DFT code, r²SCAN+rVV10 single point with density of states (8 atoms, 200 k-points, 1,134-point k-mesh for the density of states): 29 s on 16 vCPUs (AMD EPYC)."]}}